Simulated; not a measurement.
{"material": "amorphous Mg₀.₉Al₀.₁O₀.₆₄N₀.₂₇ on 4H-SiC", "family": "amorphous insulators on GaN and silicon carbide", "design": {"channel": "4H-SiC", "host": "Mg", "guest": "Al", "share": 0.1, "nitrogen": 0.3}, "what": "one periodic stack of partly crystallised Mg₀.₉Al₀.₁O₀.₆₄N₀.₂₇ and 4H-SiC(0001), with two interfaces", "formula": "Al7Mg63C120H24N23O51Si120", "method": "Quenched from the melt with the learned potential PET-MAD, and partly relaxed in r²SCAN with the channel's inner planes held. The barriers use this stack's line-up, HSE06 edges for the channel, and dielectric-dependent PBE0 edges for the vibrating glass. The channel is two mirrored halves, whose backs are capped with hydrogen and face each other across a gap.", "check_against_measurements": {"summary": "Barriers for holes were compared with 18 photoemission values from three groups, mostly of simple oxides on GaN. A change of insulator within one group's values was 0.63 eV off, against 1.03 eV for predicting no change, but among the metal oxides alone it was hardly better than predicting no change. Barriers for electrons failed the same check (1.6 eV off, no better than no change), and oxynitrides, the interface's own dipole and the other properties are unchecked.", "properties": {"barrier for holes": {"bar": "missed, with an error in a change of 0.63 eV, where 0.5 was allowed and predicting no change gives 1.03", "least_change_taken_as_resolved": "0.65 eV"}}, "failed": {"barrier for electrons": "an error in a change of 1.63 eV, against a bar of 0.50 and 1.60 for predicting no change"}}, "known_limit": "Against 12 measured cases on GaN and SiC, ten of this method's conduction edges were within about 0.8 eV, as often high as low. MgO's was about 3 eV too low, and that of an oxide of Al and Ti 1.5 eV too high. So a change in the barrier for electrons between insulators was no better than predicting none.", "caveats": ["By our own rule, a cell is partly crystallised if its cations' strongest Bragg peak is over half a perfect crystal's. Glassy ones have 0.15 to 0.4 of it, and some lie between.", "The hybrid's gaps of these glasses can miss those of real films by about 2 eV either way. Silica's is 9.9 eV against a measured 8.9 (Afanas'ev and Stesmans, 2000), and MgO's barriers on GaN are 2.3 eV for holes and 0.1 for electrons, against a measured 1.2 and 2.8 (Supardan and colleagues, 2019)."], "why_null": "On GaN, this method put the conduction edge about 3 eV too low for MgO, and 1.5 eV too high for an oxide of Al and Ti, so it gives no barrier for electrons for insulators like those.", "quench_ps": 13.8, "partly_crystallised": true, "strongest_bragg_peak_of_the_cations": 0.901, "barriers_ev": {"electrons": null, "holes": 1.855}, "r2scan_gap_at_one_k_point_ev": 0.943, "largest_force_left_ev_angstrom": 0.113, "structure_from_learned_potential": {"lattice_angstrom": [[9.228, 5.328, 0.0], [-9.228, 5.328, 0.0], [0.0, 0.0, 45.417]], "sites_fractional": [["Si", 0.9996, 0.5059, 0.6046], ["Si", 0.1693, 0.8373, 0.6046], ["Si", 0.0009, 0.0056, 0.6042], ["Si", 0.1686, 0.3415, 0.6034], ["Si", 0.3356, 0.6756, 0.6053], ["Si", 0.3326, 0.1709, 0.6054], ["Si", 0.5002, 0.5053, 0.6042], ["Si", 0.6698, 0.8384, 0.6041], ["Si", 0.497, 0.0028, 0.6046], ["Si", 0.6669, 0.3385, 0.6046], ["Si", 0.8316, 0.6688, 0.6036], ["Si", 0.8351, 0.1711, 0.6038], ["C", 0.167, 0.672, 0.5895], ["C", 0.3328, 0.004, 0.59], ["C", 0.1672, 0.1718, 0.59], ["C", 0.3351, 0.5059, 0.5898], ["C", 0.5025, 0.8404, 0.5895], ["C", 0.4999, 0.337, 0.5903], ["C", 0.6664, 0.6691, 0.5892], ["C", 0.8368, 0.006, 0.5893], ["C", 0.6661, 0.1701, 0.5907], ["C", 0.8315, 0.5025, 0.5893], ["C", 0.0014, 0.8377, 0.5908], ["C", 0.0005, 0.3376, 0.5895], ["Si", 0.1669, 0.6678, 0.5486], ["Si", 0.3332, 0.0002, 0.5485], ["Si", 0.1667, 0.1676, 0.5485], ["Si", 0.3337, 0.5013, 0.5485], ["Si", 0.5001, 0.8346, 0.5485], ["Si", 0.4999, 0.334, 0.5487], ["Si", 0.6666, 0.6666, 0.5482], ["Si", 0.8341, 0.0013, 0.5482], ["Si", 0.6663, 0.1669, 0.5486], ["Si", 0.8328, 0.5006, 0.5482], ["Si", 0.9998, 0.8333, 0.5486], ["Si", 0.0002, 0.334, 0.5483], ["C", 0.1667, 0.5, 0.5342], ["C", 0.3333, 0.8333, 0.5342], ["C", 0.1667, 1.0, 0.5342], ["C", 0.3333, 0.3333, 0.5342], ["C", 0.5, 0.6667, 0.5342], ["C", 0.5, 0.1667, 0.5342], ["C", 0.6667, 0.5, 0.5342], ["C", 0.8333, 0.8333, 0.5342], ["C", 0.6667, 1.0, 0.5342], ["C", 0.8333, 0.3333, 0.5342], ["C", 0.0, 0.6667, 0.5342], ["C", 0.0, 0.1667, 0.5342], ["Si", 0.1667, 0.5, 0.4925], ["Si", 0.3333, 0.8333, 0.4925], ["Si", 0.1667, 1.0, 0.4925], ["Si", 0.3333, 0.3333, 0.4925], ["Si", 0.5, 0.6667, 0.4925], ["Si", 0.5, 0.1667, 0.4925], ["Si", 0.6667, 0.5, 0.4925], ["Si", 0.8333, 0.8333, 0.4925], ["Si", 0.6667, 1.0, 0.4925], ["Si", 0.8333, 0.3333, 0.4925], ["Si", 0.0, 0.6667, 0.4925], ["Si", 0.0, 0.1667, 0.4925], ["C", 0.1667, 0.6667, 0.4786], ["C", 0.3333, 0.0, 0.4786], ["C", 0.1667, 0.1667, 0.4786], ["C", 0.3333, 0.5, 0.4786], ["C", 0.5, 0.8333, 0.4786], ["C", 0.5, 0.3333, 0.4786], ["C", 0.6667, 0.6667, 0.4786], ["C", 0.8333, 0.0, 0.4786], ["C", 0.6667, 0.1667, 0.4786], ["C", 0.8333, 0.5, 0.4786], ["C", 0.0, 0.8333, 0.4786], ["C", 0.0, 0.3333, 0.4786], ["Si", 0.1667, 0.6667, 0.4371], ["Si", 0.3333, 0.0, 0.4371], ["Si", 0.1667, 0.1667, 0.4371], ["Si", 0.3333, 0.5, 0.4371], ["Si", 0.5, 0.8333, 0.4371], ["Si", 0.5, 0.3333, 0.4371], ["Si", 0.6667, 0.6667, 0.4371], ["Si", 0.8333, 0.0, 0.4371], ["Si", 0.6667, 0.1667, 0.4371], ["Si", 0.8333, 0.5, 0.4371], ["Si", 0.0, 0.8333, 0.4371], ["Si", 0.0, 0.3333, 0.4371], ["C", 1.0, 0.5, 0.4233], ["C", 0.1667, 0.8333, 0.4233], ["C", 0.0, 0.0, 0.4233], ["C", 0.1667, 0.3333, 0.4233], ["C", 0.3333, 0.6667, 0.4233], ["C", 0.3333, 0.1667, 0.4233], ["C", 0.5, 0.5, 0.4233], ["C", 0.6667, 0.8333, 0.4233], ["C", 0.5, 1.0, 0.4233], ["C", 0.6667, 0.3333, 0.4233], ["C", 0.8333, 0.6667, 0.4233], ["C", 0.8333, 0.1667, 0.4233], ["Si", 1.0, 0.5, 0.3816], ["Si", 0.1667, 0.8333, 0.3816], ["Si", 0.0, 0.0, 0.3816], ["Si", 0.1667, 0.3333, 0.3816], ["Si", 0.3333, 0.6667, 0.3816], ["Si", 0.3333, 0.1667, 0.3816], ["Si", 0.5, 0.5, 0.3816], ["Si", 0.6667, 0.8333, 0.3816], ["Si", 0.5, 1.0, 0.3816], ["Si", 0.6667, 0.3333, 0.3816], ["Si", 0.8333, 0.6667, 0.3816], ["Si", 0.8333, 0.1667, 0.3816], ["C", 0.1667, 0.6667, 0.3678], ["C", 0.3333, 0.0, 0.3678], ["C", 0.1667, 0.1667, 0.3678], ["C", 0.3333, 0.5, 0.3678], ["C", 0.5, 0.8333, 0.3678], ["C", 0.5, 0.3333, 0.3678], ["C", 0.6667, 0.6667, 0.3678], ["C", 0.8333, 0.0, 0.3678], ["C", 0.6667, 0.1667, 0.3678], ["C", 0.8333, 0.5, 0.3678], ["C", 0.0, 0.8333, 0.3678], ["C", 0.0, 0.3333, 0.3678], ["H", 0.1667, 0.6667, 0.3442], ["H", 0.3333, 0.0, 0.3442], ["H", 0.1667, 0.1667, 0.3442], ["H", 0.3333, 0.5, 0.3442], ["H", 0.5, 0.8333, 0.3442], ["H", 0.5, 0.3333, 0.3442], ["H", 0.6667, 0.6667, 0.3442], ["H", 0.8333, 0.0, 0.3442], ["H", 0.6667, 0.1667, 0.3442], ["H", 0.8333, 0.5, 0.3442], ["H", 0.0, 0.8333, 0.3442], ["H", 0.0, 0.3333, 0.3442], ["Si", 0.0019, 0.5037, 0.0], ["Si", 0.1651, 0.8355, 0.9972], ["Si", 0.9979, 0.003, 0.0001], ["Si", 0.1662, 0.3378, 0.9995], ["Si", 0.3335, 0.6719, 0.9995], ["Si", 0.3287, 0.1686, 0.9998], ["Si", 0.498, 0.5035, 0.9994], ["Si", 0.665, 0.8361, 0.0004], ["Si", 0.4983, 0.0084, 0.9988], ["Si", 0.6645, 0.3348, 0.9989], ["Si", 0.8304, 0.6691, 0.0006], ["Si", 0.8313, 0.1703, 0.997], ["C", 0.1667, 0.6702, 0.0134], ["C", 0.3291, 0.0023, 0.0135], ["C", 0.1639, 0.1685, 0.0141], ["C", 0.3345, 0.5055, 0.0138], ["C", 0.4994, 0.8381, 0.0133], ["C", 0.4985, 0.3361, 0.0129], ["C", 0.6645, 0.6687, 0.0138], ["C", 0.8315, 0.0032, 0.0132], ["C", 0.6674, 0.1719, 0.0134], ["C", 0.8322, 0.5021, 0.013], ["C", 0.9981, 0.8351, 0.0132], ["C", 0.9975, 0.3355, 0.0134], ["Si", 0.167, 0.6674, 0.055], ["Si", 0.3323, 0.0002, 0.0548], ["Si", 0.1661, 0.1666, 0.0553], ["Si", 0.3336, 0.5012, 0.0552], ["Si", 0.4998, 0.8342, 0.055], ["Si", 0.4997, 0.3334, 0.055], ["Si", 0.6661, 0.667, 0.0555], ["Si", 0.8331, 0.0011, 0.055], ["Si", 0.6672, 0.1678, 0.0548], ["Si", 0.8332, 0.4998, 0.0551], ["Si", 0.0002, 0.8339, 0.055], ["Si", 0.9991, 0.3334, 0.0549], ["C", 0.1667, 0.5, 0.0692], ["C", 0.3333, 0.8333, 0.0692], ["C", 0.1667, 1.0, 0.0692], ["C", 0.3333, 0.3333, 0.0692], ["C", 0.5, 0.6667, 0.0692], ["C", 0.5, 0.1667, 0.0692], ["C", 0.6667, 0.5, 0.0692], ["C", 0.8333, 0.8333, 0.0692], ["C", 0.6667, 1.0, 0.0692], ["C", 0.8333, 0.3333, 0.0692], ["C", 0.0, 0.6667, 0.0692], ["C", 0.0, 0.1667, 0.0692], ["Si", 0.1667, 0.5, 0.1109], ["Si", 0.3333, 0.8333, 0.1109], ["Si", 0.1667, 1.0, 0.1109], ["Si", 0.3333, 0.3333, 0.1109], ["Si", 0.5, 0.6667, 0.1109], ["Si", 0.5, 0.1667, 0.1109], ["Si", 0.6667, 0.5, 0.1109], ["Si", 0.8333, 0.8333, 0.1109], ["Si", 0.6667, 1.0, 0.1109], ["Si", 0.8333, 0.3333, 0.1109], ["Si", 0.0, 0.6667, 0.1109], ["Si", 0.0, 0.1667, 0.1109], ["C", 0.1667, 0.6667, 0.1248], ["C", 0.3333, 0.0, 0.1248], ["C", 0.1667, 0.1667, 0.1248], ["C", 0.3333, 0.5, 0.1248], ["C", 0.5, 0.8333, 0.1248], ["C", 0.5, 0.3333, 0.1248], ["C", 0.6667, 0.6667, 0.1248], ["C", 0.8333, 0.0, 0.1248], ["C", 0.6667, 0.1667, 0.1248], ["C", 0.8333, 0.5, 0.1248], ["C", 0.0, 0.8333, 0.1248], ["C", 0.0, 0.3333, 0.1248], ["Si", 0.1667, 0.6667, 0.1663], ["Si", 0.3333, 0.0, 0.1663], ["Si", 0.1667, 0.1667, 0.1663], ["Si", 0.3333, 0.5, 0.1663], ["Si", 0.5, 0.8333, 0.1663], ["Si", 0.5, 0.3333, 0.1663], ["Si", 0.6667, 0.6667, 0.1663], ["Si", 0.8333, 0.0, 0.1663], ["Si", 0.6667, 0.1667, 0.1663], ["Si", 0.8333, 0.5, 0.1663], ["Si", 0.0, 0.8333, 0.1663], ["Si", 0.0, 0.3333, 0.1663], ["C", 1.0, 0.5, 0.1801], ["C", 0.1667, 0.8333, 0.1801], ["C", 0.0, 0.0, 0.1801], ["C", 0.1667, 0.3333, 0.1801], ["C", 0.3333, 0.6667, 0.1801], ["C", 0.3333, 0.1667, 0.1801], ["C", 0.5, 0.5, 0.1801], ["C", 0.6667, 0.8333, 0.1801], ["C", 0.5, 1.0, 0.1801], ["C", 0.6667, 0.3333, 0.1801], ["C", 0.8333, 0.6667, 0.1801], ["C", 0.8333, 0.1667, 0.1801], ["Si", 1.0, 0.5, 0.2218], ["Si", 0.1667, 0.8333, 0.2218], ["Si", 0.0, 0.0, 0.2218], ["Si", 0.1667, 0.3333, 0.2218], ["Si", 0.3333, 0.6667, 0.2218], ["Si", 0.3333, 0.1667, 0.2218], ["Si", 0.5, 0.5, 0.2218], ["Si", 0.6667, 0.8333, 0.2218], ["Si", 0.5, 1.0, 0.2218], ["Si", 0.6667, 0.3333, 0.2218], ["Si", 0.8333, 0.6667, 0.2218], ["Si", 0.8333, 0.1667, 0.2218], ["C", 0.1667, 0.6667, 0.2356], ["C", 0.3333, 0.0, 0.2356], ["C", 0.1667, 0.1667, 0.2356], ["C", 0.3333, 0.5, 0.2356], ["C", 0.5, 0.8333, 0.2356], ["C", 0.5, 0.3333, 0.2356], ["C", 0.6667, 0.6667, 0.2356], ["C", 0.8333, 0.0, 0.2356], ["C", 0.6667, 0.1667, 0.2356], ["C", 0.8333, 0.5, 0.2356], ["C", 0.0, 0.8333, 0.2356], ["C", 0.0, 0.3333, 0.2356], ["H", 0.1667, 0.6667, 0.2592], ["H", 0.3333, 0.0, 0.2592], ["H", 0.1667, 0.1667, 0.2592], ["H", 0.3333, 0.5, 0.2592], ["H", 0.5, 0.8333, 0.2592], ["H", 0.5, 0.3333, 0.2592], ["H", 0.6667, 0.6667, 0.2592], ["H", 0.8333, 0.0, 0.2592], ["H", 0.6667, 0.1667, 0.2592], ["H", 0.8333, 0.5, 0.2592], ["H", 0.0, 0.8333, 0.2592], ["H", 0.0, 0.3333, 0.2592], ["O", 0.1486, 0.506, 0.8541], ["Al", 0.4764, 0.7989, 0.8285], ["Mg", 0.4696, 0.3485, 0.8287], ["O", 0.3248, 0.1759, 0.9631], ["Mg", 0.1488, 0.8733, 0.8847], ["Mg", 0.6605, 0.5059, 0.9384], ["Mg", 0.6676, 0.1737, 0.8356], ["O", 0.0163, 0.1793, 0.6917], ["N", 0.8231, 0.0103, 0.7462], ["N", 0.5025, 0.6936, 0.6958], ["N", 0.8306, 0.169, 0.9589], ["N", 0.1585, 0.8305, 0.9599], ["Mg", 0.1753, 0.7033, 0.8321], ["O", 0.3226, 0.5216, 0.7484], ["O", 0.3234, 0.3418, 0.8597], ["O", 0.6661, 0.3391, 0.6411], ["Al", 0.3386, 0.0336, 0.6649], ["O", 0.3068, 0.1883, 0.8042], ["Mg", 0.8325, 0.6952, 0.8841], ["O", 0.3386, 0.3507, 0.6957], ["Mg", 0.8109, 0.6805, 0.7167], ["Mg", 0.0133, 0.182, 0.9438], ["Mg", 0.0126, 0.8495, 0.6659], ["Mg", 0.509, 0.0079, 0.7158], ["N", 0.488, 0.5064, 0.8013], ["O", 0.1791, 0.1832, 0.7477], ["Mg", 0.0007, 0.3433, 0.6615], ["Mg", 0.3357, 0.5256, 0.6649], ["Mg", 0.1719, 0.3719, 0.8848], ["Mg", 0.4764, 0.9769, 0.8833], ["Mg", 0.6497, 0.9931, 0.9455], ["N", 0.9912, 0.5054, 0.6408], ["O", 0.1709, 0.0398, 0.8578], ["O", 0.9836, 0.8618, 0.9108], ["O", 0.6824, 0.0431, 0.8661], ["O", 0.519, 0.86, 0.9128], ["Mg", 0.8237, 0.8502, 0.773], ["Mg", 0.9901, 0.0069, 0.7198], ["Mg", 0.1603, 0.6618, 0.6617], ["O", 0.7915, 0.1862, 0.8014], ["O", 0.0014, 0.849, 0.7479], ["N", 0.9881, 0.3581, 0.7449], ["Mg", 0.9922, 0.3603, 0.8273], ["Mg", 0.1479, 0.5089, 0.7732], ["O", 0.1435, 0.3457, 0.8016], ["O", 0.5005, 0.5068, 0.6407], ["N", 0.6815, 0.8408, 0.6399], ["N", 0.3355, 0.0279, 0.9052], ["O", 0.8492, 0.8461, 0.6908], ["Mg", 0.1689, 0.3505, 0.7189], ["O", 0.487, 0.0097, 0.6419], ["N", 0.1888, 0.9677, 0.6969], ["Mg", 0.8381, 0.3551, 0.7733], ["Mg", 0.3113, 0.8242, 0.7746], ["Al", 0.3168, 0.1826, 0.8868], ["Mg", 0.3156, 0.5078, 0.8294], ["Mg", 0.8203, 0.008, 0.8304], ["Mg", 0.6538, 0.676, 0.8279], ["O", 0.5103, 0.205, 0.849], ["Mg", 0.1539, 0.0258, 0.7783], ["Mg", 0.1483, 0.1858, 0.8297], ["Al", 0.6557, 0.853, 0.7202], ["N", 0.1722, 0.3427, 0.9634], ["Mg", 0.3305, 0.3482, 0.9402], ["O", 0.6622, 0.6818, 0.9103], ["Mg", 0.001, 0.8576, 0.8293], ["N", 0.33, 0.1711, 0.6426], ["O", 0.4879, 0.3365, 0.9076], ["N", 0.3386, 0.6872, 0.6415], ["O", 0.322, 0.6766, 0.804], ["Al", 0.1039, 0.803, 0.7212], ["Mg", 0.644, 0.8347, 0.8829], ["O", 0.8317, 0.6869, 0.8024], ["O", 0.8204, 0.6652, 0.9638], ["O", 0.6688, 0.5282, 0.8556], ["Mg", 0.669, 0.3469, 0.7145], ["Mg", 0.8515, 0.5489, 0.8319], ["N", 0.4988, 0.0198, 0.9624], ["Mg", 0.3115, 0.3481, 0.7778], ["O", 0.4939, 0.68, 0.8548], ["O", 0.8289, 0.8623, 0.8589], ["Mg", 0.5204, 0.8423, 0.6617], ["O", 0.8247, 0.5074, 0.9116], ["N", 0.6392, 0.8551, 0.8064], ["O", 0.6641, 0.3424, 0.9616], ["Mg", 0.3171, 0.171, 0.7154], ["Mg", 0.4788, 0.17, 0.9405], ["Mg", 0.8347, 0.5034, 0.6649], ["Mg", 0.496, 0.6763, 0.7743], ["O", 0.1482, 0.6952, 0.7478], ["O", 0.6603, 0.5089, 0.6914], ["O", 0.1645, 0.1805, 0.909], ["Mg", 0.3238, 0.0334, 0.8287], ["O", 0.6649, 0.8306, 0.9634], ["O", 0.5035, 0.509, 0.9626], ["O", 0.8402, 0.3452, 0.6936], ["N", 0.0122, 0.7001, 0.8595], ["O", 0.9997, 0.366, 0.9085], ["O", 0.3324, 0.507, 0.9125], ["O", 0.3346, 0.6768, 0.9624], ["Al", 0.3475, 0.6618, 0.7201], ["Mg", 0.6585, 0.6786, 0.6646], ["Mg", 0.1617, 0.0029, 0.9399], ["N", 0.1791, 0.8691, 0.8012], ["O", 0.1695, 0.3468, 0.64], ["Mg", 0.0024, 0.0243, 0.8823], ["O", 0.3876, 0.8865, 0.8448], ["Mg", 0.8581, 0.2139, 0.8812], ["O", 0.9939, 0.0013, 0.963], ["Mg", 0.5069, 0.5297, 0.7167], ["Mg", 0.9846, 0.1812, 0.7717], ["N", 0.4714, 0.8469, 0.7456], ["Mg", 0.4862, 0.5212, 0.8842], ["Mg", 0.659, 0.5392, 0.7748], ["O", 0.8357, 0.1726, 0.6402], ["O", 0.9787, 0.5163, 0.8009], ["N", 0.6713, 0.0072, 0.6936], ["Mg", 0.1666, 0.1872, 0.6621], ["Mg", 0.4978, 0.3427, 0.6646], ["Mg", 0.0083, 0.704, 0.7788], ["N", 0.1825, 0.536, 0.6966], ["Mg", 0.1739, 0.5007, 0.9419], ["Mg", 0.9915, 0.5174, 0.8812], ["Mg", 0.981, 0.6676, 0.9429], ["Mg", 0.6667, 0.1674, 0.6654], ["Mg", 0.657, 0.3697, 0.8796], ["O", 0.0044, 0.5115, 0.9628], ["O", 0.8237, 0.3557, 0.8562], ["Mg", 0.8497, 0.1739, 0.716], ["Mg", 0.8285, 0.829, 0.9418], ["O", 0.0071, 0.0093, 0.6407], ["O", 0.699, 0.3985, 0.7562], ["N", 0.4941, 0.1693, 0.6951], ["Mg", 0.4933, 0.6748, 0.9374], ["N", 0.9759, 0.6483, 0.699], ["O", 0.986, 0.0189, 0.8033], ["O", 0.1765, 0.85, 0.6417], ["Al", 0.0087, 0.4972, 0.7143], ["Mg", 0.6667, 0.9969, 0.7742], ["Mg", 0.3434, 0.8568, 0.9416], ["O", 0.9913, 0.1835, 0.8566], ["Mg", 0.8323, 0.0017, 0.6644], ["Mg", 0.8449, 0.3518, 0.9414], ["N", 0.6627, 0.6875, 0.7457]]}, "structure_after_r2scan": {"lattice_angstrom": [[9.228, 5.328, 0.0], [-9.228, 5.328, 0.0], [0.0, 0.0, 45.417]], "sites_fractional": [["Si", 0.0005, 0.5033, 0.6047], ["Si", 0.1704, 0.8332, 0.6042], ["Si", 0.0008, 0.0035, 0.6041], ["Si", 0.1682, 0.338, 0.6032], ["Si", 0.3361, 0.6721, 0.6055], ["Si", 0.3323, 0.1658, 0.6055], ["Si", 0.4984, 0.4991, 0.6042], ["Si", 0.6706, 0.8347, 0.6043], ["Si", 0.4975, 0.999, 0.6042], ["Si", 0.6651, 0.333, 0.6047], ["Si", 0.8313, 0.6662, 0.5952], ["Si", 0.8346, 0.1673, 0.6038], ["C", 0.167, 0.6684, 0.5897], ["C", 0.3328, 0.0004, 0.5901], ["C", 0.1674, 0.1686, 0.5903], ["C", 0.3351, 0.5028, 0.5901], ["C", 0.5032, 0.837, 0.5899], ["C", 0.4995, 0.333, 0.5906], ["C", 0.6641, 0.6649, 0.5889], ["C", 0.8362, 0.0024, 0.5896], ["C", 0.6663, 0.1671, 0.591], ["C", 0.8311, 0.4986, 0.5895], ["C", 0.0016, 0.8351, 0.5908], ["C", 0.9999, 0.335, 0.5899], ["Si", 0.1676, 0.6671, 0.5485], ["Si", 0.3337, 0.9996, 0.5484], ["Si", 0.1667, 0.1675, 0.5485], ["Si", 0.3335, 0.5004, 0.5485], ["Si", 0.5005, 0.8344, 0.5486], ["Si", 0.4992, 0.3326, 0.5487], ["Si", 0.6649, 0.6656, 0.5471], ["Si", 0.834, 0.0013, 0.5483], ["Si", 0.666, 0.166, 0.5486], ["Si", 0.8324, 0.4988, 0.5472], ["Si", 0.001, 0.8341, 0.5474], ["Si", 0.0005, 0.3336, 0.5484], ["C", 0.1667, 0.5, 0.5342], ["C", 0.3333, 0.8333, 0.5342], ["C", 0.1667, 1.0, 0.5342], ["C", 0.3333, 0.3333, 0.5342], ["C", 0.5, 0.6667, 0.5342], ["C", 0.5, 0.1667, 0.5342], ["C", 0.6667, 0.5, 0.5342], ["C", 0.8333, 0.8333, 0.5342], ["C", 0.6667, 1.0, 0.5342], ["C", 0.8333, 0.3333, 0.5342], ["C", 0.0, 0.6667, 0.5342], ["C", 0.0, 0.1667, 0.5342], ["Si", 0.1667, 0.5, 0.4925], ["Si", 0.3333, 0.8333, 0.4925], ["Si", 0.1667, 1.0, 0.4925], ["Si", 0.3333, 0.3333, 0.4925], ["Si", 0.5, 0.6667, 0.4925], ["Si", 0.5, 0.1667, 0.4925], ["Si", 0.6667, 0.5, 0.4925], ["Si", 0.8333, 0.8333, 0.4925], ["Si", 0.6667, 1.0, 0.4925], ["Si", 0.8333, 0.3333, 0.4925], ["Si", 0.0, 0.6667, 0.4925], ["Si", 0.0, 0.1667, 0.4925], ["C", 0.1667, 0.6667, 0.4786], ["C", 0.3333, 0.0, 0.4786], ["C", 0.1667, 0.1667, 0.4786], ["C", 0.3333, 0.5, 0.4786], ["C", 0.5, 0.8333, 0.4786], ["C", 0.5, 0.3333, 0.4786], ["C", 0.6667, 0.6667, 0.4786], ["C", 0.8333, 0.0, 0.4786], ["C", 0.6667, 0.1667, 0.4786], ["C", 0.8333, 0.5, 0.4786], ["C", 0.0, 0.8333, 0.4786], ["C", 0.0, 0.3333, 0.4786], ["Si", 0.1667, 0.6667, 0.4371], ["Si", 0.3333, 0.0, 0.4371], ["Si", 0.1667, 0.1667, 0.4371], ["Si", 0.3333, 0.5, 0.4371], ["Si", 0.5, 0.8333, 0.4371], ["Si", 0.5, 0.3333, 0.4371], ["Si", 0.6667, 0.6667, 0.4371], ["Si", 0.8333, 0.0, 0.4371], ["Si", 0.6667, 0.1667, 0.4371], ["Si", 0.8333, 0.5, 0.4371], ["Si", 0.0, 0.8333, 0.4371], ["Si", 0.0, 0.3333, 0.4371], ["C", 1.0, 0.5, 0.4233], ["C", 0.1667, 0.8333, 0.4233], ["C", 0.0, 0.0, 0.4233], ["C", 0.1667, 0.3333, 0.4233], ["C", 0.3333, 0.6667, 0.4233], ["C", 0.3333, 0.1667, 0.4233], ["C", 0.5, 0.5, 0.4233], ["C", 0.6667, 0.8333, 0.4233], ["C", 0.5, 1.0, 0.4233], ["C", 0.6667, 0.3333, 0.4233], ["C", 0.8333, 0.6667, 0.4233], ["C", 0.8333, 0.1667, 0.4233], ["Si", 1.0, 0.5, 0.3816], ["Si", 0.1667, 0.8333, 0.3816], ["Si", 0.0, 0.0, 0.3816], ["Si", 0.1667, 0.3333, 0.3816], ["Si", 0.3333, 0.6667, 0.3816], ["Si", 0.3333, 0.1667, 0.3816], ["Si", 0.5, 0.5, 0.3816], ["Si", 0.6667, 0.8333, 0.3816], ["Si", 0.5, 1.0, 0.3816], ["Si", 0.6667, 0.3333, 0.3816], ["Si", 0.8333, 0.6667, 0.3816], ["Si", 0.8333, 0.1667, 0.3816], ["C", 0.1667, 0.6667, 0.3678], ["C", 0.3333, 0.0, 0.3678], ["C", 0.1667, 0.1667, 0.3678], ["C", 0.3333, 0.5, 0.3678], ["C", 0.5, 0.8333, 0.3678], ["C", 0.5, 0.3333, 0.3678], ["C", 0.6667, 0.6667, 0.3678], ["C", 0.8333, 0.0, 0.3678], ["C", 0.6667, 0.1667, 0.3678], ["C", 0.8333, 0.5, 0.3678], ["C", 0.0, 0.8333, 0.3678], ["C", 0.0, 0.3333, 0.3678], ["H", 0.1667, 0.6667, 0.3442], ["H", 0.3333, 0.0, 0.3442], ["H", 0.1667, 0.1667, 0.3442], ["H", 0.3333, 0.5, 0.3442], ["H", 0.5, 0.8333, 0.3442], ["H", 0.5, 0.3333, 0.3442], ["H", 0.6667, 0.6667, 0.3442], ["H", 0.8333, 0.0, 0.3442], ["H", 0.6667, 0.1667, 0.3442], ["H", 0.8333, 0.5, 0.3442], ["H", 0.0, 0.8333, 0.3442], ["H", 0.0, 0.3333, 0.3442], ["Si", 0.0023, 0.4998, 0.0003], ["Si", 0.1654, 0.831, 0.9976], ["Si", 0.9982, 0.9988, 0.0004], ["Si", 0.167, 0.3337, 0.9999], ["Si", 0.3339, 0.6677, 0.9998], ["Si", 0.329, 0.1648, 0.0001], ["Si", 0.4984, 0.4994, 0.9998], ["Si", 0.6653, 0.8311, 0.0007], ["Si", 0.4986, 0.0042, 0.9992], ["Si", 0.6646, 0.3311, 0.9993], ["Si", 0.8305, 0.6645, 0.0011], ["Si", 0.8311, 0.1652, 0.9972], ["C", 0.1671, 0.6665, 0.0134], ["C", 0.3295, 0.9989, 0.0136], ["C", 0.1642, 0.1647, 0.0141], ["C", 0.3347, 0.5019, 0.0139], ["C", 0.4999, 0.8344, 0.0133], ["C", 0.4986, 0.3324, 0.013], ["C", 0.6649, 0.6648, 0.014], ["C", 0.8317, 0.9994, 0.0132], ["C", 0.6677, 0.1683, 0.0134], ["C", 0.8327, 0.4985, 0.0131], ["C", 0.9983, 0.8316, 0.0132], ["C", 0.9976, 0.3317, 0.0133], ["Si", 0.1671, 0.6668, 0.0551], ["Si", 0.3322, 0.9994, 0.055], ["Si", 0.1661, 0.1659, 0.0554], ["Si", 0.3337, 0.5006, 0.0553], ["Si", 0.4998, 0.8334, 0.0551], ["Si", 0.4996, 0.3327, 0.0551], ["Si", 0.666, 0.6663, 0.0556], ["Si", 0.833, 0.0005, 0.0551], ["Si", 0.6674, 0.1672, 0.0549], ["Si", 0.8332, 0.4991, 0.0553], ["Si", 0.0003, 0.8333, 0.0551], ["Si", 0.9989, 0.3326, 0.055], ["C", 0.1667, 0.5, 0.0692], ["C", 0.3333, 0.8333, 0.0692], ["C", 0.1667, 1.0, 0.0692], ["C", 0.3333, 0.3333, 0.0692], ["C", 0.5, 0.6667, 0.0692], ["C", 0.5, 0.1667, 0.0692], ["C", 0.6667, 0.5, 0.0692], ["C", 0.8333, 0.8333, 0.0692], ["C", 0.6667, 1.0, 0.0692], ["C", 0.8333, 0.3333, 0.0692], ["C", 0.0, 0.6667, 0.0692], ["C", 0.0, 0.1667, 0.0692], ["Si", 0.1667, 0.5, 0.1109], ["Si", 0.3333, 0.8333, 0.1109], ["Si", 0.1667, 1.0, 0.1109], ["Si", 0.3333, 0.3333, 0.1109], ["Si", 0.5, 0.6667, 0.1109], ["Si", 0.5, 0.1667, 0.1109], ["Si", 0.6667, 0.5, 0.1109], ["Si", 0.8333, 0.8333, 0.1109], ["Si", 0.6667, 1.0, 0.1109], ["Si", 0.8333, 0.3333, 0.1109], ["Si", 0.0, 0.6667, 0.1109], ["Si", 0.0, 0.1667, 0.1109], ["C", 0.1667, 0.6667, 0.1248], ["C", 0.3333, 0.0, 0.1248], ["C", 0.1667, 0.1667, 0.1248], ["C", 0.3333, 0.5, 0.1248], ["C", 0.5, 0.8333, 0.1248], ["C", 0.5, 0.3333, 0.1248], ["C", 0.6667, 0.6667, 0.1248], ["C", 0.8333, 0.0, 0.1248], ["C", 0.6667, 0.1667, 0.1248], ["C", 0.8333, 0.5, 0.1248], ["C", 0.0, 0.8333, 0.1248], ["C", 0.0, 0.3333, 0.1248], ["Si", 0.1667, 0.6667, 0.1663], ["Si", 0.3333, 0.0, 0.1663], ["Si", 0.1667, 0.1667, 0.1663], ["Si", 0.3333, 0.5, 0.1663], ["Si", 0.5, 0.8333, 0.1663], ["Si", 0.5, 0.3333, 0.1663], ["Si", 0.6667, 0.6667, 0.1663], ["Si", 0.8333, 0.0, 0.1663], ["Si", 0.6667, 0.1667, 0.1663], ["Si", 0.8333, 0.5, 0.1663], ["Si", 0.0, 0.8333, 0.1663], ["Si", 0.0, 0.3333, 0.1663], ["C", 1.0, 0.5, 0.1801], ["C", 0.1667, 0.8333, 0.1801], ["C", 0.0, 0.0, 0.1801], ["C", 0.1667, 0.3333, 0.1801], ["C", 0.3333, 0.6667, 0.1801], ["C", 0.3333, 0.1667, 0.1801], ["C", 0.5, 0.5, 0.1801], ["C", 0.6667, 0.8333, 0.1801], ["C", 0.5, 1.0, 0.1801], ["C", 0.6667, 0.3333, 0.1801], ["C", 0.8333, 0.6667, 0.1801], ["C", 0.8333, 0.1667, 0.1801], ["Si", 1.0, 0.5, 0.2218], ["Si", 0.1667, 0.8333, 0.2218], ["Si", 0.0, 0.0, 0.2218], ["Si", 0.1667, 0.3333, 0.2218], ["Si", 0.3333, 0.6667, 0.2218], ["Si", 0.3333, 0.1667, 0.2218], ["Si", 0.5, 0.5, 0.2218], ["Si", 0.6667, 0.8333, 0.2218], ["Si", 0.5, 1.0, 0.2218], ["Si", 0.6667, 0.3333, 0.2218], ["Si", 0.8333, 0.6667, 0.2218], ["Si", 0.8333, 0.1667, 0.2218], ["C", 0.1667, 0.6667, 0.2356], ["C", 0.3333, 0.0, 0.2356], ["C", 0.1667, 0.1667, 0.2356], ["C", 0.3333, 0.5, 0.2356], ["C", 0.5, 0.8333, 0.2356], ["C", 0.5, 0.3333, 0.2356], ["C", 0.6667, 0.6667, 0.2356], ["C", 0.8333, 0.0, 0.2356], ["C", 0.6667, 0.1667, 0.2356], ["C", 0.8333, 0.5, 0.2356], ["C", 0.0, 0.8333, 0.2356], ["C", 0.0, 0.3333, 0.2356], ["H", 0.1667, 0.6667, 0.2592], ["H", 0.3333, 0.0, 0.2592], ["H", 0.1667, 0.1667, 0.2592], ["H", 0.3333, 0.5, 0.2592], ["H", 0.5, 0.8333, 0.2592], ["H", 0.5, 0.3333, 0.2592], ["H", 0.6667, 0.6667, 0.2592], ["H", 0.8333, 0.0, 0.2592], ["H", 0.6667, 0.1667, 0.2592], ["H", 0.8333, 0.5, 0.2592], ["H", 0.0, 0.8333, 0.2592], ["H", 0.0, 0.3333, 0.2592], ["O", 0.1514, 0.4913, 0.8542], ["Al", 0.479, 0.7828, 0.8285], ["Mg", 0.4719, 0.3331, 0.8288], ["O", 0.3253, 0.1699, 0.9632], ["Mg", 0.1493, 0.8614, 0.8856], ["Mg", 0.6617, 0.4982, 0.9393], ["Mg", 0.6709, 0.1579, 0.8366], ["O", 0.0178, 0.1637, 0.6921], ["N", 0.8253, 0.9951, 0.7466], ["N", 0.502, 0.6798, 0.6961], ["N", 0.8298, 0.1616, 0.9585], ["N", 0.1583, 0.8253, 0.96], ["Mg", 0.1786, 0.6878, 0.8328], ["O", 0.3251, 0.5061, 0.7483], ["O", 0.326, 0.3262, 0.8601], ["O", 0.6673, 0.3344, 0.6413], ["Al", 0.3422, 0.021, 0.6638], ["O", 0.309, 0.1726, 0.8043], ["Mg", 0.8337, 0.6817, 0.8847], ["O", 0.3394, 0.3362, 0.6958], ["Mg", 0.8131, 0.6687, 0.7169], ["Mg", 0.0148, 0.1762, 0.9447], ["Mg", 0.0256, 0.8541, 0.6666], ["Mg", 0.505, 0.9929, 0.7154], ["N", 0.4901, 0.4913, 0.8016], ["O", 0.1813, 0.1668, 0.7476], ["Mg", 0.0003, 0.3383, 0.661], ["Mg", 0.3351, 0.5169, 0.6644], ["Mg", 0.176, 0.3606, 0.8855], ["Mg", 0.4783, 0.9636, 0.8841], ["Mg", 0.6479, 0.983, 0.9463], ["N", 0.9873, 0.5033, 0.6411], ["O", 0.1715, 0.025, 0.8579], ["O", 0.9827, 0.8523, 0.911], ["O", 0.6882, 0.0317, 0.8677], ["O", 0.5221, 0.8489, 0.9132], ["Mg", 0.8276, 0.8349, 0.7735], ["Mg", 0.9889, 0.993, 0.7207], ["Mg", 0.1609, 0.6547, 0.662], ["O", 0.7964, 0.1711, 0.8025], ["O", 0.0071, 0.8365, 0.7483], ["N", 0.9902, 0.3421, 0.7454], ["Mg", 0.9955, 0.3449, 0.8276], ["Mg", 0.1511, 0.4944, 0.7734], ["O", 0.146, 0.3298, 0.8017], ["O", 0.5022, 0.4997, 0.6408], ["N", 0.6848, 0.8265, 0.6402], ["N", 0.3383, 0.018, 0.9053], ["O", 0.8568, 0.8343, 0.6906], ["Mg", 0.1706, 0.3346, 0.7188], ["O", 0.4884, 0.0024, 0.6419], ["N", 0.2019, 0.9454, 0.6975], ["Mg", 0.8414, 0.3397, 0.7741], ["Mg", 0.3146, 0.8081, 0.7753], ["Al", 0.3185, 0.1715, 0.8872], ["Mg", 0.3181, 0.4919, 0.8297], ["Mg", 0.8237, 0.9938, 0.8306], ["Mg", 0.6574, 0.6618, 0.8283], ["O", 0.5152, 0.1922, 0.849], ["Mg", 0.157, 0.0096, 0.7785], ["Mg", 0.1511, 0.1708, 0.8296], ["Al", 0.6521, 0.8404, 0.7211], ["N", 0.174, 0.3368, 0.9636], ["Mg", 0.3329, 0.3412, 0.9411], ["O", 0.6636, 0.6697, 0.9105], ["Mg", 0.0063, 0.8439, 0.8298], ["N", 0.3294, 0.161, 0.643], ["O", 0.4893, 0.3255, 0.9076], ["N", 0.339, 0.6807, 0.642], ["O", 0.325, 0.6609, 0.8042], ["Al", 0.1056, 0.7839, 0.722], ["Mg", 0.643, 0.8187, 0.8831], ["O", 0.836, 0.6729, 0.8028], ["O", 0.8209, 0.6575, 0.964], ["O", 0.6726, 0.516, 0.8559], ["Mg", 0.6688, 0.3331, 0.7156], ["Mg", 0.8546, 0.535, 0.8324], ["N", 0.4987, 0.0134, 0.9626], ["Mg", 0.3144, 0.332, 0.7779], ["O", 0.4959, 0.6647, 0.855], ["O", 0.8305, 0.8487, 0.8592], ["Mg", 0.5223, 0.8331, 0.6616], ["O", 0.8256, 0.496, 0.9116], ["N", 0.6423, 0.8401, 0.8067], ["O", 0.6646, 0.3364, 0.9619], ["Mg", 0.3179, 0.1546, 0.7145], ["Mg", 0.48, 0.1634, 0.9413], ["Mg", 0.8327, 0.485, 0.6677], ["Mg", 0.4985, 0.6602, 0.7745], ["O", 0.1531, 0.6797, 0.7487], ["O", 0.6622, 0.4978, 0.6916], ["O", 0.164, 0.1685, 0.9089], ["Mg", 0.3273, 0.0193, 0.8291], ["O", 0.6662, 0.8232, 0.9636], ["O", 0.5046, 0.5031, 0.9629], ["O", 0.8403, 0.3294, 0.694], ["N", 0.016, 0.6869, 0.8602], ["O", 0.0031, 0.3554, 0.9086], ["O", 0.3352, 0.4967, 0.9127], ["O", 0.3356, 0.6708, 0.9625], ["Al", 0.3462, 0.6459, 0.7202], ["Mg", 0.6502, 0.6673, 0.6667], ["Mg", 0.1617, 0.9977, 0.9406], ["N", 0.1823, 0.8534, 0.8019], ["O", 0.1688, 0.3422, 0.64], ["Mg", 0.0059, 0.0114, 0.8818], ["O", 0.3967, 0.8754, 0.8448], ["Mg", 0.8636, 0.2045, 0.8815], ["O", 0.9938, 0.9951, 0.9631], ["Mg", 0.5064, 0.5149, 0.7174], ["Mg", 0.9877, 0.1663, 0.7719], ["N", 0.475, 0.8331, 0.7458], ["Mg", 0.489, 0.5085, 0.8848], ["Mg", 0.6616, 0.5243, 0.7752], ["O", 0.8357, 0.1654, 0.6405], ["O", 0.9812, 0.5009, 0.8016], ["N", 0.6709, 0.9936, 0.6939], ["Mg", 0.1685, 0.1839, 0.6613], ["Mg", 0.4986, 0.3332, 0.6644], ["Mg", 0.0124, 0.6889, 0.7794], ["N", 0.182, 0.5211, 0.6966], ["Mg", 0.176, 0.4942, 0.9425], ["Mg", 0.9935, 0.5041, 0.8814], ["Mg", 0.9818, 0.66, 0.9437], ["Mg", 0.668, 0.1576, 0.6655], ["Mg", 0.6582, 0.3572, 0.8798], ["O", 0.0054, 0.5051, 0.963], ["O", 0.8261, 0.3422, 0.8567], ["Mg", 0.8502, 0.1591, 0.7163], ["Mg", 0.8299, 0.8205, 0.9429], ["O", 0.0085, 0.0033, 0.6407], ["O", 0.7014, 0.3822, 0.7573], ["N", 0.4984, 0.1604, 0.6951], ["Mg", 0.4943, 0.6662, 0.9382], ["N", 0.972, 0.6274, 0.7014], ["O", 0.9887, 0.004, 0.8034], ["O", 0.1752, 0.8432, 0.6413], ["Al", 0.0093, 0.4797, 0.7151], ["Mg", 0.6692, 0.9806, 0.7744], ["Mg", 0.3428, 0.8501, 0.9423], ["O", 0.993, 0.1696, 0.8565], ["Mg", 0.8352, 0.9925, 0.6642], ["Mg", 0.8453, 0.3454, 0.9421], ["N", 0.6653, 0.6729, 0.746]]}, "definitions": "The barrier for holes is the channel's valence edge less the insulator's, and that for electrons is the insulator's conduction edge less the channel's. By our own rule, the glass's valence edge passes over one filled level for every 20 anions, which in oxides usually puts it 0.2 to 0.7 eV under the highest, and with nitrogen can put it further. Its conduction edge passes over up to as many empty levels that are spread over fewer than ten atoms.", "run_times": ["r²SCAN and HSE06 on the channel's crystal (8 atoms): 8 s on 16 vCPUs (Intel Xeon).", "melt, quench and vibrations of the glass with PET-MAD, 6 runs (134 atoms): 2,423 to 3,754 s each on 4 vCPUs (AMD EPYC).", "r²SCAN relaxation of the glass in the DFT code, 6 runs (134 atoms): 87 to 410 s each on 16 vCPUs (AMD EPYC, Intel Xeon).", "levels of the glass in the DFT code, once with HSE06 and twice with dielectric-dependent PBE0, 6 runs (134 atoms): 438 to 1,055 s each on 16 vCPUs (Intel Xeon).", "melt and quench of the insulator on the channel with PET-MAD, 10 runs (312 atoms): 592 to 1,809 s each on 16 vCPUs (AMD EPYC, Intel Xeon).", "r²SCAN relaxation of the stack in the DFT code, 10 runs (408 atoms): 209 to 446 s each on 16 vCPUs (AMD EPYC, Intel Xeon)."]}